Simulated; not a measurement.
{"formula": "TiSnAs", "space_group": "P4/nmm", "property": "optical response and colour of a metal", "method": {"name": "r²SCAN", "program": "dft", "known_error": "In our tests on 21 metals, its reflectance near 633 nm missed the measured one by 4 percentage points in the median, but by 19 to 28 in copper, TiN and AuAl₂, and in an earlier test by 38 in VN."}, "notes": ["The spectrum is that of independent particles, without local fields or spin–orbit coupling. The free electrons' damping isn't calculated, but taken as 0.1 eV. The transitions between bands are smeared by 0.1 eV, and their lifetimes, which would smooth peaks and dips, are left out.", "A reflectance is a flat surface's at normal incidence, and the colour is that of its mirror reflection in daylight. They and ε are means over polarisations. The film is free-standing and has that mean ε, and the sunlight is AM1.5G. The sphere is far smaller than the wavelength, and a value for a range is a mean over photon energy. The dip is the lowest clear local minimum from 390 to 750 nm, and its place is only rough.", "The lowest plasmon is taken as the first energy at which ε₁ rises through zero with an ε₂ under 2, or under 5 if that zero is sharp. The strongest peak of energy loss can lie far higher. Over 8 eV ε₁ often grazes zero, so the plasmon can be many eV wide, and another zero could have counted. Its energy hasn't been tested against measurement.", "The remaining notes are on the crystal's structure and ground state.", "r²SCAN puts grey tin, the reference for Sn, about 0.1 eV per atom too far below white tin, the metal (against the real difference in Mehl et al., arXiv:2010.07168). So a metal's formation energy can be about 0.1 eV too high for each Sn atom, as our fit to measured intermetallics also finds, with a wide scatter. That changes its energy above the hull only where elemental Sn is a competing phase."], "values": {"unscreened_plasma_energy_of_free_electrons_eV": 5.38, "least_unscreened_plasma_energy_over_polarisations_eV": 3.76, "polarisation_of_plasmon_and_onset": "across c", "lowest_plasmon_eV": 16.99, "interband_onset_eV": null, "reflectance_percent": {"450 nm": 52, "550 nm": 50, "633 nm": 49, "650 nm": 49}, "permittivity_at_633_nm": {"ε1": 2.6, "ε2": 16}, "dip_in_reflectance": {"wavelength_nm": 570, "reflectance_percent": 49}, "interband_ε2": {"0.5 eV": 44, "0.75 eV": 27, "1 eV": 19, "1.25 eV": 21, "1.5 eV": 21, "2 eV": 16, "3 eV": 15, "5 eV": 7.4}, "colour_CIELAB": {"L*": 76, "a*": 0, "b*": -2, "C*": 2}, "sunlight_absorbed_by_an_opaque_piece_percent": 42, "daylight_through_a_10_nm_film_percent": 25, "width_of_hyperbolic_range_eV": 0.0, "absorption_of_a_small_sphere_in_water_um2_per_um3": {"400 to 700 nm": 13, "700 to 1350 nm": 6.1}, "mean_interband_ε2_from_800_to_2500_nm": 24}, "structure": {"origin_choice": 2, "cell": {"a": 3.591, "c": 9.751}, "sites": [["Ti", "2c", 0.25, 0.25, 0.1141], ["Sn", "2c", 0.25, 0.25, 0.4112], ["As", "2c", 0.25, 0.25, 0.8471]], "relaxed_in": "r²SCAN", "starting_structure": "a calculated one from the Alexandria database"}, "ground_state": {"method": "r²SCAN", "program": "dft", "energy_above_hull_meV_per_atom": 142, "magnetic_order": "none"}, "notes_on_the_results": {"notes": ["The free electrons' plasma energy is 5.38 eV (6.0 across c and 3.8 along c). The plasmon is given for light polarised across c, where the crystal conducts best. That polarisation's ε₁ first rises through zero at 2.18 eV, but with an ε₂ of 18 that is too damped to count as a plasmon. The lowest zero that is sharp, or has little loss, is the plasmon at 16.99 eV.", "Up to 8 eV, the mean ε₂ of the transitions between bands has a local peak of 22 at 3.5 eV. For light polarised across c, the ε₂ of the transitions between bands is already over 1 at 0.3 eV, the lowest energy that is looked at, so no onset is given. A clear window, in which it stays under 1 just above the plasmon, is looked for only where the plasmon lies under 5 eV.", "At 633 nm, by axis, ε is −1.7 + 18i across c and 11 + 12i along c. Depending on the polarisation, it reflects 54% across c and 41% along c, a contrast of 13 points.", "The absorption of a small sphere of it in water has no strong, clear peak between 0.5 and 5 eV, but rises to 62 μm² per μm³ by 5 eV. The sphere's plasmon needs ε₁ near −3.5 and a small ε₂.", "From 2.31 eV to 3.51 eV, ε₁ is negative for one polarisation and positive for another, and that is the widest of several such stretches. But to count as hyperbolic it has to be larger in size than ε₂ in both, and no such range is 0.05 eV wide. Within that stretch it comes nearest at 2.88 eV, where ε is −4.3 + 15i across c and 14 + 17i along c."]}, "run_times": {"this_property": ["r²SCAN single point with independent-particle optics (6 atoms, 432 k-points, 91 bands, k·p interpolation between the k-points): 35 s on 4 vCPUs (AMD EPYC)."]}}